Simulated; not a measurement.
{"formula": "PrOs4As12", "space_group": "Im-3", "property": "orbital make-up of the electronic states", "method": {"name": "r²SCAN, with Löwdin's projections of the states", "program": "our DFT code", "known_error": "In our tests on 61 crystals, our DFT code and VASP agreed within 0.05 eV on a centre and 1 point on a share nine times in ten, but another choice of orbitals often changes a share by 10 to 60% of itself, and typically moves a centre by 0.1 eV, or by 0.3 for an early metal's d and 0.7 for a metal's p."}, "notes": ["Our DFT code projects the states on free atoms' orbitals, made orthogonal by Löwdin's method, and our own script averages over energy, so counts and shares are approximate.", "A shell's centre is the mean energy of the middle 80% of its filled states, over all its element's atoms, and its marks are the means around their 10% and 90% points. Its count includes its share of the bonds, so a formally empty shell has one too.", "Energies are from the Fermi level, and states are counted down to −12 eV, or −17 for Pr 5d, As 4s and As 4p. A shell may have gaps between its marks, so its centre is a mean and needn't be a level. Weight in a distant band can pull a mark far out, and the centre too.", "Densities of states are of both spins, and are converged to about 5%, except beside narrow peaks and in dips. Those at the Fermi level are averaged over about 0.1 eV, so beside a steep edge they take in its tail.", "The rest of the states lies in shells that aren't named, such as most elements' outer s, or in no orbital, as between the atoms. Most metals' empty p shells aren't projected on, so their neighbours' counts and shares take in part of that weight.", "The d shell of Pr is wide enough to take in part of the neighbours' states, so its weight in the filled states and at the Fermi level can be too high.", "These states are calculated without spin–orbit coupling, which would split Os 5d.", "The remaining notes are on the crystal's structure and ground state.", "Pr is calculated as trivalent, with its 4f electrons held in the core, so their moment and levels are left out. Its PAW file is pslibrary's, regenerated with an added f projector that was set by agreement with VASP.", "The ground state's values with spin–orbit coupling are our DFT code's without it, plus the changes that VASP finds in r²SCAN, since our DFT code can't add it with our PAW files that hold 4f electrons in the core."], "structure": {"cell": {"a": 8.572}, "sites": [["Pr", "2a", 0, 0, 0], ["Os", "8c", 0.25, 0.25, 0.25], ["As", "24g", 0, 0.149, 0.3486]], "relaxed_in": "r²SCAN", "starting_structure": "a calculated one from the Open Quantum Materials Database"}, "values": {"filled_shells": {"Pr 5d": {"electrons_per_atom": 2.1, "centre_eV": null, "lower_mark_eV": null, "upper_mark_eV": -0.5}, "Os 5d": {"electrons_per_atom": 7.1, "centre_eV": -2.14, "lower_mark_eV": -5.4, "upper_mark_eV": -0.3}, "As 4s": {"electrons_per_atom": 1.6, "centre_eV": -10.76, "lower_mark_eV": -13.2, "upper_mark_eV": -5.7}, "As 4p": {"electrons_per_atom": 3.3, "centre_eV": -3.28, "lower_mark_eV": -7.4, "upper_mark_eV": -0.6}}, "states_at_the_fermi_level_per_eV_per_atom": 0.5, "mean_states_per_eV_per_atom_in_ranges_from_the_fermi_level": {"−1.5 to 0 eV": 0.92, "−0.3 to 0 eV": 1.07, "0 to 0.3 eV": 0.16, "0 to 1.5 eV": 0.092}, "shares_at_the_fermi_level_percent": {"As 4p": 52, "Os 5d": 40, "Pr 5d": 2, "As 4s": 2, "the rest": 5}, "states_at_the_fermi_level_per_eV_per_atom_of_its_element": {"Pr 5d": 0.15, "Os 5d": 0.86, "As 4s": 0.011, "As 4p": 0.37}}, "ground_state": {"method": "r²SCAN", "program": "our DFT code", "energy_above_hull_meV_per_atom": 0, "magnetic_order_without_4f_moments": "none"}, "notes_on_the_results": {"notes": ["Part of Pr 5d lies far down, among the s bands, which pull its lower mark down to −10.4 eV, and can pull its centre too, which comes out at −3.28 eV, so neither is given as a value.", "Within 1.5 eV of the Fermi level the density of states, per eV and atom and averaged over about 0.1 eV, is highest (1.14) at −0.25 eV. It stays above half of that from −2.83 to −0.03 eV, which reaches beyond those 1.5 eV. Unaveraged, it is under 0.002, as in a gap or a very light band, from about +0.90 to +1.25 eV."]}, "run_times": {"this_property": ["Our DFT code, r²SCAN single point with density of states (17 atoms, 6×6×6 k-mesh, 11×11×11 k-mesh for the density of states): 25 s on 16 vCPUs (AMD EPYC)."]}}